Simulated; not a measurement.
{"series": "Guests making the same hops into vacancies of amorphous Ni₅₅W₄₅: hop 4, between sites of Ni", "what_changes": "the guest", "about": "These values are gathered from the members' own records, and the series may have further members that aren't given here. A pair of members is compared in the methods that have both. The methods disagree on it if two put it in opposite orders, each by more than any stated margin, and it's otherwise too close to tell if one is within that margin. Signs are counted likewise. A percentage is null where the mean size is within the margin. Agreement between methods doesn't show that they're right.", "quantities": [{"quantity": "the energy of putting the guest on that site, against both elements, in eV", "methods_and_checks": ["Plane-wave PAW DFT, on paths that a learned potential proposed, in cells of 100 to 120 atoms that learned potentials quenched. The other methods are single points on them, and PBEsol's and RPBE's are scaled to their own volumes. This missed its check. In 14 cases in glasses of metals alone, changes between guests in the main method's mean activation over the host's own atom were set against those in measured activation energies of diffusion (Hahn et al., 1987; Dörner and Mehrer, 1991; Sharma et al., 1994; Faupel et al., 2003). They were off by a mean of 0.28 eV, or 99% of their measured size, and 3 of the 6 over 0.3 eV had the right sign. No barrier, binding, substitution energy or vacancy's energy was checked by itself. Sites differ, and one guest's barriers in one host scatter by a median 60% of their mean."], "members": [{"member": "Li", "r²SCAN": 0.99, "PBEsol": 1.04, "RPBE": 0.92}, {"member": "Be", "r²SCAN": -0.44, "PBEsol": -0.38, "RPBE": -0.37}, {"member": "B", "r²SCAN": -0.56, "PBEsol": -0.58, "RPBE": -0.44}, {"member": "Na", "r²SCAN": 3.67, "PBEsol": 3.89, "RPBE": 3.65}, {"member": "Al", "r²SCAN": -0.41, "PBEsol": -0.22, "RPBE": -0.33}, {"member": "Si", "r²SCAN": -1.24, "PBEsol": -1.29, "RPBE": -1.09}, {"member": "K", "r²SCAN": 6.75, "PBEsol": 6.69, "RPBE": 6.75}, {"member": "Ti", "r²SCAN": 0.04, "PBEsol": 0.12, "RPBE": 0.08}, {"member": "V", "r²SCAN": 0.02, "PBEsol": 0.13, "RPBE": 0.07}, {"member": "Cr"}, {"member": "Mn"}, {"member": "Fe"}, {"member": "Co"}, {"member": "Cu", "r²SCAN": 0.67, "PBEsol": 0.72, "RPBE": 0.69}, {"member": "Zn", "r²SCAN": 0.47, "PBEsol": 0.58, "RPBE": 0.57}, {"member": "Ga", "r²SCAN": -0.16, "PBEsol": -0.11, "RPBE": 0.01}, {"member": "Ge", "r²SCAN": -0.27, "PBEsol": -0.32, "RPBE": -0.17}, {"member": "Y", "r²SCAN": 2.63, "PBEsol": 2.63, "RPBE": 2.38}, {"member": "Zr", "r²SCAN": 1.21, "PBEsol": 1.26, "RPBE": 1.1}, {"member": "Nb", "r²SCAN": 0.85, "PBEsol": 0.92, "RPBE": 0.77}, {"member": "Mo", "r²SCAN": 0.77, "PBEsol": 0.82, "RPBE": 0.69}, {"member": "Ru", "r²SCAN": 0.18, "PBEsol": 0.33, "RPBE": 0.19}, {"member": "Rh", "r²SCAN": 0.14, "PBEsol": 0.26, "RPBE": 0.14}, {"member": "Pd", "r²SCAN": 0.78, "PBEsol": 0.77, "RPBE": 0.7}, {"member": "Ag", "r²SCAN": 2.16, "PBEsol": 2.06, "RPBE": 2.06}, {"member": "In", "r²SCAN": 1.68, "PBEsol": 1.79, "RPBE": 1.79}, {"member": "Sn", "r²SCAN": 1.26, "PBEsol": 1.34, "RPBE": 1.29}, {"member": "Sb", "r²SCAN": 1.3, "PBEsol": 1.26, "RPBE": 1.33}, {"member": "La", "r²SCAN": 3.66, "PBEsol": 3.47, "RPBE": 3.42}, {"member": "Hf", "r²SCAN": 0.98, "PBEsol": 1.09, "RPBE": 0.94}, {"member": "Ta", "r²SCAN": 0.72, "PBEsol": 0.82, "RPBE": 0.67}, {"member": "W", "r²SCAN": 0.91, "PBEsol": 0.96, "RPBE": 0.82}, {"member": "Re", "r²SCAN": 0.38, "PBEsol": 0.54, "RPBE": 0.39}, {"member": "Ir", "r²SCAN": 0.02, "PBEsol": 0.22, "RPBE": 0.04}, {"member": "Pt", "r²SCAN": 0.16, "PBEsol": 0.29, "RPBE": 0.15}, {"member": "Au", "r²SCAN": 1.61, "PBEsol": 1.59, "RPBE": 1.5}, {"member": "Bi", "r²SCAN": 3.05, "PBEsol": 2.95, "RPBE": 2.93}]}, {"quantity": "the guest's binding to the vacancy, positive where they attract, in eV", "methods_and_checks": ["Plane-wave PAW DFT, on paths that a learned potential proposed, in cells of 100 to 120 atoms that learned potentials quenched. The other methods are single points on them, and PBEsol's and RPBE's are scaled to their own volumes. This missed its check. In 14 cases in glasses of metals alone, changes between guests in the main method's mean activation over the host's own atom were set against those in measured activation energies of diffusion (Hahn et al., 1987; Dörner and Mehrer, 1991; Sharma et al., 1994; Faupel et al., 2003). They were off by a mean of 0.28 eV, or 99% of their measured size, and 3 of the 6 over 0.3 eV had the right sign. No barrier, binding, substitution energy or vacancy's energy was checked by itself. Sites differ, and one guest's barriers in one host scatter by a median 60% of their mean."], "members": [{"member": "Li", "note": "The guest's places with and without the vacancy are 1.9 Å apart, so the difference between two sites would count as binding."}, {"member": "Be", "note": "The guest's places with and without the vacancy are 1.8 Å apart, so the difference between two sites would count as binding."}, {"member": "B", "note": "The guest's places with and without the vacancy are 1.7 Å apart, so the difference between two sites might count as binding."}, {"member": "Na", "note": "The guest's places with and without the vacancy are 2.0 Å apart, so the difference between two sites would count as binding."}, {"member": "Al", "note": "The guest's places with and without the vacancy are 2.0 Å apart, so the difference between two sites would count as binding."}, {"member": "Si", "note": "The pair falls from its start with hardly any barrier, so that is no resting place."}, {"member": "K", "note": "The guest's places with and without the vacancy are 1.7 Å apart, so the difference between two sites might count as binding."}, {"member": "Ti", "note": "The guest's places with and without the vacancy are 2.3 Å apart, so the difference between two sites would count as binding."}, {"member": "V", "note": "The guest's places with and without the vacancy are 2.3 Å apart, so the difference between two sites would count as binding."}, {"member": "Cr"}, {"member": "Mn"}, {"member": "Fe"}, {"member": "Co"}, {"member": "Cu", "note": "The pair falls from its start with hardly any barrier, so that is no resting place."}, {"member": "Zn", "note": "The guest's places with and without the vacancy are 2.1 Å apart, so the difference between two sites would count as binding."}, {"member": "Ga", "note": "The guest's places with and without the vacancy are 1.9 Å apart, so the difference between two sites would count as binding."}, {"member": "Ge", "note": "The guest's places with and without the vacancy are 1.9 Å apart, so the difference between two sites would count as binding."}, {"member": "Y", "note": "The guest's places with and without the vacancy are 2.5 Å apart, so the difference between two sites would count as binding."}, {"member": "Zr", "note": "The guest's places with and without the vacancy are 2.4 Å apart, so the difference between two sites would count as binding."}, {"member": "Nb", "note": "The guest's places with and without the vacancy are 2.3 Å apart, so the difference between two sites would count as binding."}, {"member": "Mo", "note": "The guest's places with and without the vacancy are 2.3 Å apart, so the difference between two sites would count as binding."}, {"member": "Ru", "r²SCAN": -0.17, "PBEsol": -0.17, "RPBE": -0.15}, {"member": "Rh", "r²SCAN": 0.05, "PBEsol": 0.06, "RPBE": 0.06}, {"member": "Pd", "r²SCAN": 0.11, "PBEsol": 0.13, "RPBE": 0.13}, {"member": "Ag", "note": "The pair falls from its start with hardly any barrier, so that is no resting place."}, {"member": "In", "note": "The guest's places with and without the vacancy are 2.1 Å apart, so the difference between two sites would count as binding."}, {"member": "Sn", "note": "The guest's places with and without the vacancy are 2.0 Å apart, so the difference between two sites would count as binding."}, {"member": "Sb", "note": "The pair falls from its start with hardly any barrier, so that is no resting place."}, {"member": "La", "note": "The guest's places with and without the vacancy are 1.8 Å apart, so the difference between two sites might count as binding."}, {"member": "Hf", "note": "The guest's places with and without the vacancy are 2.4 Å apart, so the difference between two sites would count as binding."}, {"member": "Ta", "note": "The guest's places with and without the vacancy are 2.3 Å apart, so the difference between two sites would count as binding."}, {"member": "W", "note": "The guest's places with and without the vacancy are 2.3 Å apart, so the difference between two sites would count as binding."}, {"member": "Re", "note": "The pair falls from its start with hardly any barrier, so that is no resting place."}, {"member": "Ir", "r²SCAN": 0.04, "PBEsol": 0.05, "RPBE": 0.06}, {"member": "Pt", "note": "The vacancy didn't stay open beside this guest."}, {"member": "Au", "note": "The vacancy didn't stay open beside this guest."}, {"member": "Bi", "note": "The guest's places with and without the vacancy are 2.0 Å apart, so the difference between two sites would count as binding."}]}, {"quantity": "the hop's barrier, in eV", "methods_and_checks": ["Plane-wave PAW DFT, on paths that a learned potential proposed, in cells of 100 to 120 atoms that learned potentials quenched. The other methods are single points on them, and PBEsol's and RPBE's are scaled to their own volumes. This missed its check. In 14 cases in glasses of metals alone, changes between guests in the main method's mean activation over the host's own atom were set against those in measured activation energies of diffusion (Hahn et al., 1987; Dörner and Mehrer, 1991; Sharma et al., 1994; Faupel et al., 2003). They were off by a mean of 0.28 eV, or 99% of their measured size, and 3 of the 6 over 0.3 eV had the right sign. No barrier, binding, substitution energy or vacancy's energy was checked by itself. Sites differ, and one guest's barriers in one host scatter by a median 60% of their mean."], "members": [{"member": "Li", "note": "From both sites the guest relaxed to within 1 Å of one place, so it makes no hop between them."}, {"member": "Be", "note": "From both sites the guest relaxed to within 1 Å of one place, so it makes no hop between them."}, {"member": "B", "note": "From both sites the guest relaxed to within 1 Å of one place, so it makes no hop between them."}, {"member": "Na", "note": "From both sites the guest relaxed to within 1 Å of one place, so it makes no hop between them."}, {"member": "Al", "note": "From both sites the guest relaxed to within 1 Å of one place, so it makes no hop between them."}, {"member": "Si", "note": "The guest hardly rests at its start, as its path rises by under 0.05 eV, on the band or in the single points."}, {"member": "K", "note": "From both sites the guest relaxed to within 1 Å of one place, so it makes no hop between them."}, {"member": "Ti", "note": "From both sites the guest relaxed to within 1 Å of one place, so it makes no hop between them."}, {"member": "V", "note": "From both sites the guest relaxed to within 1 Å of one place, so it makes no hop between them."}, {"member": "Cr"}, {"member": "Mn"}, {"member": "Fe"}, {"member": "Co"}, {"member": "Ni", "r²SCAN": 0.22, "PBEsol": 0.19, "RPBE": 0.18}, {"member": "Cu", "note": "The guest hardly rests at its start, as its path rises by under 0.05 eV, on the band or in the single points."}, {"member": "Zn", "note": "From both sites the guest relaxed to within 1 Å of one place, so it makes no hop between them."}, {"member": "Ga", "note": "From both sites the guest relaxed to within 1 Å of one place, so it makes no hop between them."}, {"member": "Ge", "note": "From both sites the guest relaxed to within 1 Å of one place, so it makes no hop between them."}, {"member": "Y", "note": "From both sites the guest relaxed to within 1 Å of one place, so it makes no hop between them."}, {"member": "Zr", "note": "From both sites the guest relaxed to within 1 Å of one place, so it makes no hop between them."}, {"member": "Nb", "note": "From both sites the guest relaxed to within 1 Å of one place, so it makes no hop between them."}, {"member": "Mo", "note": "From both sites the guest relaxed to within 1 Å of one place, so it makes no hop between them."}, {"member": "Ru", "r²SCAN": 0.09, "PBEsol": 0.06, "RPBE": 0.09}, {"member": "Rh", "r²SCAN": 0.16, "PBEsol": 0.13, "RPBE": 0.16}, {"member": "Pd", "r²SCAN": 0.09, "PBEsol": 0.07, "RPBE": 0.1}, {"member": "Ag", "note": "The guest hardly rests at its start, as its path rises by under 0.05 eV, on the band or in the single points."}, {"member": "In", "note": "From both sites the guest relaxed to within 1 Å of one place, so it makes no hop between them."}, {"member": "Sn", "note": "From both sites the guest relaxed to within 1 Å of one place, so it makes no hop between them."}, {"member": "Sb", "note": "The guest hardly rests at its start, as its path rises by under 0.05 eV, on the band or in the single points."}, {"member": "La", "note": "From both sites the guest relaxed to within 1 Å of one place, so it makes no hop between them."}, {"member": "Hf", "note": "From both sites the guest relaxed to within 1 Å of one place, so it makes no hop between them."}, {"member": "Ta", "note": "From both sites the guest relaxed to within 1 Å of one place, so it makes no hop between them."}, {"member": "W", "note": "From both sites the guest relaxed to within 1 Å of one place, so it makes no hop between them."}, {"member": "Re", "note": "The guest hardly rests at its start, as its path rises by under 0.05 eV, on the band or in the single points."}, {"member": "Ir", "r²SCAN": 0.3, "PBEsol": 0.22, "RPBE": 0.26}, {"member": "Pt", "note": "Beside this guest, a host atom (W) moved into the vacancy, so the guest doesn't make this hop."}, {"member": "Au", "note": "Beside this guest, a host atom (W) moved into the vacancy, so the guest doesn't make this hop."}, {"member": "Bi", "note": "From both sites the guest relaxed to within 1 Å of one place, so it makes no hop between them."}]}, {"quantity": "the energy of forming the vacancy beside the guest and making the hop, over that for the host's own atom, in eV", "methods_and_checks": ["Plane-wave PAW DFT, on paths that a learned potential proposed, in cells of 100 to 120 atoms that learned potentials quenched. The other methods are single points on them, and PBEsol's and RPBE's are scaled to their own volumes. This missed its check. In 14 cases in glasses of metals alone, changes between guests in the main method's mean activation over the host's own atom were set against those in measured activation energies of diffusion (Hahn et al., 1987; Dörner and Mehrer, 1991; Sharma et al., 1994; Faupel et al., 2003). They were off by a mean of 0.28 eV, or 99% of their measured size, and 3 of the 6 over 0.3 eV had the right sign. No barrier, binding, substitution energy or vacancy's energy was checked by itself. Sites differ, and one guest's barriers in one host scatter by a median 60% of their mean."], "members": [{"member": "Li", "note": "From both sites the guest relaxed to within 1 Å of one place, so it makes no hop between them."}, {"member": "Be", "note": "From both sites the guest relaxed to within 1 Å of one place, so it makes no hop between them."}, {"member": "B", "note": "From both sites the guest relaxed to within 1 Å of one place, so it makes no hop between them."}, {"member": "Na", "note": "From both sites the guest relaxed to within 1 Å of one place, so it makes no hop between them."}, {"member": "Al", "note": "From both sites the guest relaxed to within 1 Å of one place, so it makes no hop between them."}, {"member": "Si", "note": "The guest hardly rests at its start, as its path rises by under 0.05 eV, on the band or in the single points."}, {"member": "K", "note": "From both sites the guest relaxed to within 1 Å of one place, so it makes no hop between them."}, {"member": "Ti", "note": "From both sites the guest relaxed to within 1 Å of one place, so it makes no hop between them."}, {"member": "V", "note": "From both sites the guest relaxed to within 1 Å of one place, so it makes no hop between them."}, {"member": "Cr"}, {"member": "Mn"}, {"member": "Fe"}, {"member": "Co"}, {"member": "Cu", "note": "The guest hardly rests at its start, as its path rises by under 0.05 eV, on the band or in the single points."}, {"member": "Zn", "note": "From both sites the guest relaxed to within 1 Å of one place, so it makes no hop between them."}, {"member": "Ga", "note": "From both sites the guest relaxed to within 1 Å of one place, so it makes no hop between them."}, {"member": "Ge", "note": "From both sites the guest relaxed to within 1 Å of one place, so it makes no hop between them."}, {"member": "Y", "note": "From both sites the guest relaxed to within 1 Å of one place, so it makes no hop between them."}, {"member": "Zr", "note": "From both sites the guest relaxed to within 1 Å of one place, so it makes no hop between them."}, {"member": "Nb", "note": "From both sites the guest relaxed to within 1 Å of one place, so it makes no hop between them."}, {"member": "Mo", "note": "From both sites the guest relaxed to within 1 Å of one place, so it makes no hop between them."}, {"member": "Ru", "r²SCAN": 0.03, "PBEsol": 0.03, "RPBE": 0.06}, {"member": "Rh", "r²SCAN": -0.11, "PBEsol": -0.12, "RPBE": -0.08}, {"member": "Pd", "r²SCAN": -0.25, "PBEsol": -0.25, "RPBE": -0.2}, {"member": "Ag", "note": "The guest hardly rests at its start, as its path rises by under 0.05 eV, on the band or in the single points."}, {"member": "In", "note": "From both sites the guest relaxed to within 1 Å of one place, so it makes no hop between them."}, {"member": "Sn", "note": "From both sites the guest relaxed to within 1 Å of one place, so it makes no hop between them."}, {"member": "Sb", "note": "The guest hardly rests at its start, as its path rises by under 0.05 eV, on the band or in the single points."}, {"member": "La", "note": "From both sites the guest relaxed to within 1 Å of one place, so it makes no hop between them."}, {"member": "Hf", "note": "From both sites the guest relaxed to within 1 Å of one place, so it makes no hop between them."}, {"member": "Ta", "note": "From both sites the guest relaxed to within 1 Å of one place, so it makes no hop between them."}, {"member": "W", "note": "From both sites the guest relaxed to within 1 Å of one place, so it makes no hop between them."}, {"member": "Re", "note": "The guest hardly rests at its start, as its path rises by under 0.05 eV, on the band or in the single points."}, {"member": "Ir", "r²SCAN": 0.03, "PBEsol": -0.02, "RPBE": 0.02}, {"member": "Pt", "note": "Beside this guest, a host atom (W) moved into the vacancy, so the guest doesn't make this hop."}, {"member": "Au", "note": "Beside this guest, a host atom (W) moved into the vacancy, so the guest doesn't make this hop."}, {"member": "Bi", "note": "From both sites the guest relaxed to within 1 Å of one place, so it makes no hop between them."}]}]}